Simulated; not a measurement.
{"formula": "Y4PtGe8", "space_group": "Pmm2", "property": "relaxed structure and formation energy", "method": {"name": "r²SCAN", "program": "dft", "known_error": "On alloys and other crystals with few anions or none in our tests, it missed measured formation enthalpies by 0.05 eV per atom and volumes by 1.5% on average. Its competing phases and elements may have used any of our builds. Put on one zero, their energies agreed within 0.13 meV per atom in nine of ten, but about one magnetic run in fifty ended in another state."}, "notes": ["A learned potential took the relaxation's first steps, and DFT finished it. No distortion of lower symmetry was looked for, except any that an order of spins or orbitals brings, so the crystal may be unstable against one.", "The values with spin–orbit coupling rest on a further run, with no atom moved. All the others leave it out.", "The hull is built from a list of measured and predicted phases of these elements, in the same method. Most of those were relaxed by a learned potential and then loosely by DFT, which in a few left the potential's cell as it was.", "In our tests the cohesive energies of 22 transition metals missed by 0.4 eV per atom on average, and a compound carries its elements' errors in proportion.", "The states at the Fermi level are averaged over about 0.1 eV.", "A label such as Y1 counts that element's sites, in the structure's order.", "The formation energy is relative to hcp Y (ferromagnetic in r²SCAN, unlike the real metal; the moments lower that metal by about 40 meV per Y atom), fcc Pt and diamond Ge.", "Our list of phases has no other structure of this formula, so none was compared."], "structure": {"cell": {"a": 3.966, "b": 4.059, "c": 16.876}, "sites": [["Y", "1a", 0, 0, 0], ["Y", "1b", 0, 0.5, 0.4865], ["Y", "1c", 0.5, 0, 0.2093], ["Y", "1d", 0.5, 0.5, 0.7], ["Pt", "1a", 0, 0, 0.7748], ["Ge", "1a", 0, 0, 0.3512], ["Ge", "1a", 0, 0, 0.6309], ["Ge", "1b", 0, 0.5, 0.1547], ["Ge", "1b", 0, 0.5, 0.8657], ["Ge", "1c", 0.5, 0, 0.5398], ["Ge", "1c", 0.5, 0, 0.8665], ["Ge", "1d", 0.5, 0.5, 0.0611], ["Ge", "1d", 0.5, 0.5, 0.3449]], "relaxed_in": "r²SCAN", "before_relaxation": {"source": "a calculated one from the Alexandria database", "space_group": "Pmm2", "cell": {"a": 4.009, "b": 4.114, "c": 16.623}, "sites": [["Y", "1a", 0, 0, 0], ["Y", "1b", 0, 0.5, 0.4839], ["Y", "1c", 0.5, 0, 0.2035], ["Y", "1d", 0.5, 0.5, 0.6948], ["Pt", "1a", 0, 0, 0.7727], ["Ge", "1a", 0, 0, 0.3462], ["Ge", "1a", 0, 0, 0.6255], ["Ge", "1b", 0, 0.5, 0.1563], ["Ge", "1b", 0, 0.5, 0.8642], ["Ge", "1c", 0.5, 0, 0.5288], ["Ge", "1c", 0.5, 0, 0.8659], ["Ge", "1d", 0.5, 0.5, 0.0561], ["Ge", "1d", 0.5, 0.5, 0.341]]}}, "values": {"formation_energy_eV_per_atom": -0.71, "energy_above_hull_meV_per_atom": 61, "cohesive_energy_eV_per_atom": 4.8, "band_gap_eV": 0.0, "states_at_fermi_level_per_eV_per_atom": 0.33, "unenhanced_sommerfeld_coefficient_mJ_per_K2_per_mol_of_atoms": 0.77, "density_g_per_cm3": 6.92, "volume_Å3_per_atom": 20.9, "magnetic_order": "none", "formation_energy_with_spin_orbit_eV_per_atom": -0.707, "band_gap_with_spin_orbit_eV": 0.0, "states_at_fermi_level_with_spin_orbit_per_eV_per_atom": 0.33, "dimensions_of_bonding": 3, "is_polar": true, "nearest_neighbours_Å": {"Pt–Ge": 2.43, "Ge–Ge": 2.51, "Y–Ge": 2.98}, "neighbours": {"Y1, Y2 and Y3": "10 Ge at 2.98 to 3.31 Å", "Y4": "10 Ge at 3.07 to 3.47 Å and 4 Pt at 3.11 Å", "Pt": "5 Ge (1 at 2.43, 2 at 2.52 and 2 at 2.54 Å) and 4 Y at 3.11 Å", "Ge1 and Ge8": "4 Ge at 2.84 Å and 4 Y at 3.06 to 3.11 Å", "Ge2": "1 Pt at 2.43 Å, 2 Ge at 2.51 Å and 6 Y (4 at 3.07 and 2 at 3.17 Å)", "Ge3 and Ge7": "2 Ge at 2.53 Å (103° apart) and 6 Y at 2.98 to 3.31 Å", "Ge4 and Ge6": "2 Pt at 2.52 to 2.54 Å (104 to 106° apart), 4 Ge at 2.84 Å and 4 Y (2 at 3.00 to 3.04 and 2 at 3.43 to 3.47 Å)", "Ge5": "2 Ge at 2.51 Å (104° apart) and 6 Y (4 at 2.98 and 2 at 3.38 Å)"}, "shortest_distances_of_other_pairs_Å": {"Y–Y": 3.97, "Pt–Pt": 3.97}, "lowest_mixture_of_other_formulas": [{"formula": "Y2PtGe6", "space_group": "Cmce", "share_of_atoms": 0.494, "formation_energy_eV_per_atom": -0.66, "structure_is_by_analogy": true}, {"formula": "Y2Ge3", "space_group": "Fmmm", "share_of_atoms": 0.44, "formation_energy_eV_per_atom": -0.826, "structure_is_from": "our own calculations"}, {"formula": "YPtGe", "space_group": "Pmmn", "share_of_atoms": 0.066, "formation_energy_eV_per_atom": -1.237, "structure_is_by_analogy": true}], "energy_above_that_mixture_meV_per_atom": 61}, "notes_on_the_results": {"notes": ["No lower state came from starting with parallel spins."]}, "run_times": {"relaxation_and_ground_state": ["The learned potential PET-MAD, first guess at the structure, which DFT may not use (13 atoms): 13 s on 4 vCPUs (AMD EPYC).", "r²SCAN single point, 2 runs (13 atoms): 20 s (140 k-points, light settings) and 25 s (32 k-points, spin-polarised) on 4 vCPUs (AMD EPYC).", "r²SCAN single point, 3 runs (13 atoms): from 9 s (140 k-points, spin-polarised, light settings) to 16 s (324 k-points) on 16 vCPUs (AMD EPYC), summing to 36 s.", "r²SCAN relaxation, 2 runs (13 atoms, 5 steps): 17 s (160 k-points) and 25 s (324 k-points) on 16 vCPUs (AMD EPYC).", "r²SCAN single point with band energies (13 atoms, 160 k-points, bands at 184 k-points): 27 s on 16 vCPUs (AMD EPYC).", "r²SCAN single point with density of states (13 atoms, 96 k-points, 768-point k-mesh for the density of states): 18 s on 16 vCPUs (AMD EPYC).", "r²SCAN+SOC single point with density of states (13 atoms, 96 k-points, 768-point k-mesh for the density of states): 79 s on 16 vCPUs (AMD EPYC).", "Together these used 58 vCPU-minutes."]}}